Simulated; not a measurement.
{"formula": "C10H17N3O4", "space_group": "P2_1", "property": "spin–orbit splittings at the band edges", "method": {"name": "r²SCAN with spin–orbit coupling", "program": "dft", "known_error": "In our tests on 11 semiconductors with no atom heavier than tellurium, r²SCAN's split-off energies were typically 5% under the measured ones (in Carrier and Wei, arXiv:cond-mat/0403409), while its gaps are usually too narrow, and its spin splittings have had only one test against measurement (Sakano et al., arXiv:1205.3005)."}, "notes": ["The bands, and so the gap, were made self-consistent with spin–orbit coupling, with no atom moved.", "Coordinates of k are in the reciprocal axes of the conventional cell.", "The remaining notes are on the crystal's structure and ground state.", "In a crystal of molecules, the gap in r²SCAN+rVV10 was typically 35 to 45% narrower than by G₀W₀ in our tests."], "values": {"r²SCAN_gap_without_the_coupling_eV": 5.03, "r²SCAN_gap_with_the_coupling_eV": 5.03, "valence_top_at": "near k = (0.08, 0, −0.33)", "conduction_bottom_at": "Γ", "valence_spin_splitting_meV": 2, "conduction_spin_splitting_meV": 0, "conduction_spin_splitting_coefficient_α_eV_Å": "under 0.05"}, "structure": {"cell": {"a": 6.429, "b": 8.681, "c": 10.091, "beta": 104.01}, "sites": [["C", "2a", 0.0311, 0, 0.4547], ["C", "2a", 0.0803, 0.0381, 0.0288], ["C", "2a", 0.0953, 0.1802, 0.1245], ["C", "2a", 0.187, 0.4408, 0.5306], ["C", "2a", 0.1409, 0.1292, 0.273], ["C", "2a", 0.2403, 0.535, 0.7588], ["C", "2a", 0.1911, 0.8687, 0.4599], ["C", "2a", 0.2167, 0.0799, 0.9296], ["C", "2a", 0.3079, 0.4047, 0.677], ["C", "2a", 0.3578, 0.21, -0.001], ["H", "2a", 0.0526, 0.7485, 0.9018], ["H", "2a", 0.0851, 0.5148, 0.0233], ["H", "2a", 0.1465, 0.9369, 0.0891], ["H", "2a", 0.0989, 0.0864, 0.5318], ["H", "2a", 0.1716, 0.3417, 0.4628], ["H", "2a", 0.1189, 0.1244, 0.8327], ["H", "2a", 0.2669, 0.5329, 0.4884], ["H", "2a", 0.2448, 0.5024, 0.8636], ["H", "2a", 0.2552, 0.2945, 0.709], ["H", "2a", 0.3411, 0.6365, 0.7599], ["H", "2a", 0.3341, 0.3615, 0.1546], ["H", "2a", 0.3129, 0.9839, 0.9084], ["H", "2a", 0.3198, 0.637, 0.2876], ["H", "2a", 0.384, 0.951, 0.6381], ["H", "2a", 0.4808, 0.4014, 0.6898], ["H", "2a", 0.4213, 0.6457, 0.1632], ["H", "2a", 0.458, 0.7742, 0.5865], ["O", "2a", 0.166, 0.7748, 0.3647], ["O", "2a", 0.3239, 0.1375, 0.3483], ["O", "2a", 0.3911, 0.5738, 0.2316], ["O", "2a", 0.4809, 0.7604, 0.0325], ["N", "2a", -0.0199, 0.0688, 0.3184], ["N", "2a", 0.2761, 0.2652, 0.1001], ["N", "2a", 0.3456, 0.8591, 0.5745]], "relaxed_in": "r²SCAN+rVV10", "starting_structure": "a measured one from the Crystallography Open Database"}, "ground_state": {"method": "r²SCAN+rVV10", "program": "dft", "energy_above_hull_meV_per_atom": 117, "magnetic_order": "none"}, "notes_on_the_results": {"notes": ["Without the coupling, neither edge is a threefold level that lies clear of the other bands, so no split-off energy is given.", "Spins at the valence edge: the band's two branches lie 2.0 meV apart. The edge lies 0.151 Å⁻¹ from the zone-boundary point k = (0, 0, 0.5), where time reversal makes them meet, and 4.0 meV higher than the band there. That is more than the splitting, so the edge has been moved by something else, and no linear coefficient describes it.", "Spins at the conduction edge: the band's two branches lie within 1 meV of each other. Near Γ they have no splitting that is linear in k, or one with a coefficient under 0.05 eV Å.", "The remaining notes are on the crystal's structure and ground state.", "Its volume ends 8% smaller than in the measured structure from which it began. The calculation leaves out thermal and zero-point expansion."]}, "run_times": {"this_property": ["r²SCAN single point, 2 runs (68 atoms): 7 s (24 k-points) and 15 s (72 k-points) on 16 vCPUs (AMD EPYC).", "r²SCAN single point with band energies, 2 runs (68 atoms, 24 k-points): 23 s (bands at 16 k-points) and 27 s (bands at 57 k-points) on 16 vCPUs.", "r²SCAN+SOC single point with band energies (68 atoms, 24 k-points, with a search for the band edges over many further k-points): 1.8 min on 16 vCPUs (AMD EPYC).", "Together these used 48 vCPU-minutes."]}}